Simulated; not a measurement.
{"formula": "MgV3O8", "space_group": "Cm", "property": "spontaneous polarisation and its reversal", "method": {"name": "r²SCAN+U (U = 1 eV on V), with a search for a non-polar structure from which the Berry phase could be followed, at 0 K", "program": "The DFT code, with our own scripts for that search", "known_error": "The error of these figures isn't known, since our tests against measurement counted no such run."}, "notes": ["Of six far references that were found, DFT was given only the one that a learned potential, PET-OMat, chose after relaxing each itself. No value here is the potential's.", "References were sought only in the crystal's primitive cell. An antipolar order that needs a larger cell wasn't tried, and could lie far lower, even below the crystal.", "The search can miss a real ferroelectric, as in our tests it did NaNO₂, which reverses by turning its groups.", "The remaining notes are on the crystal's structure and ground state.", "r²SCAN+U can choose the wrong magnetic order, or give one to a crystal that really has none.", "A U can give moments to a compound with one d electron that really has none, as it does the metal SrVO₃, and VO₂, whose ions really pair."], "caution": "Some of these results are doubtful; see the notes after them.", "structure": {"cell": {"a": 12.037, "b": 3.695, "c": 6.428, "beta": 106.34}, "sites": [["Mg", "2a", 0, 0, 0], ["V", "2a", 0.106, 0, 0.581], ["V", "2a", 0.304, 0, 0.0301], ["V", "2a", 0.409, 0, 0.6057], ["O", "2a", 0.0718, 0, 0.3203], ["O", "2a", 0.1598, 0, 0.9578], ["O", "2a", 0.2557, 0, 0.6601], ["O", "2a", 0.3478, 0, 0.3221], ["O", "2a", 0.4465, 0, 0.9318], ["O", "2a", 0.573, 0, 0.6205], ["O", "2a", 0.826, 0, 0.0238], ["O", "2a", 0.9505, 0, 0.6477]], "relaxed_in": "r²SCAN+U (U = 1 eV on V)", "starting_structure": "a calculated one from the Alexandria database"}, "values": {"spontaneous_polarisation_μC_per_cm2": null, "switching_barrier_upper_bound_meV_per_atom": null, "polar_well_depth_upper_bound_meV_per_atom": null, "ideal_switching_field_upper_bound_MV_per_cm": null}, "ground_state": {"method": "r²SCAN+U", "program": "dft", "energy_above_hull_meV_per_atom": 66, "magnetic_order": "ferromagnetic", "kind_of_order_is_decided_in_this_method": false}, "notes_on_the_results": {"notes": ["This run failed a check, so its figures are only in these notes, as calculated, and aren't given as values. The non-polar structure that was found is so distant that, without a firm path to it, it says little of the polar well.", "No polarisation or barrier is given. The reference is a non-polar structure halfway to the reversed crystal, but its moments aren't the crystal's. Each atom is taken straight to a nearby place of its kind in the reversed copy, so routes on which a group turns far, and most on which layers slide, aren't tried.", "Relaxed with its symmetry held, the reference has space group P-1, and came out 511 meV per atom above the crystal.", "With its own axes and origin, it has a = 3.641 Å, b = 6.122 Å, c = 7.069 Å, alpha = 109.78°, beta = 99.62° and gamma = 106.25°, with Mg at 1a (0, 0, 0), V at 1b (0, 0, 0.5), V at 1e (0.5, 0.5, 0), V at 1h (0.5, 0.5, 0.5), O at 1c (0, 0.5, 0), O at 1f (0.5, 0, 0.5), O at 2i (0.1261, 0.2025, 0.315), O at 2i (0.3144, 0.3797, 0.6922) and O at 2i (0.4708, 0.1995, 0.9684).", "The reference lies so high that it says little of how firmly the crystal is polar, and no depth is given for the polar well.", "The search found only far references, which take a large shear, or a shift of over 1.2 Å for some atom or 0.56 Å as a root mean square. A real crystal may well not switch by so long a route.", "With a U this crystal's electrons have several states, which weren't searched again in the reference. That could therefore lie lower, so its energy, the well's depth and the field aren't given as values. Where a reference slides back into the crystal, it is relaxed again from a symmetric filling of the orbitals, which can leave it tens of meV per atom too high.", "The remaining notes are on the crystal's structure and ground state.", "Another structure of this formula, one from the Materials Project in space group P2_1/c, lies 63 meV per atom below the crystal.", "The magnetic order is undecided, since the lowest states are too close to rank with confidence."]}, "run_times": {"this_property": ["The learned potential PET-OMat, screening of polarisation-switching paths (12 atoms, 6 paths): 42 s on 4 vCPUs (AMD EPYC).", "r²SCAN+U relaxation, 2 runs (12 atoms, spin-polarised): 21 s (160 k-points, 2 steps) and 76 s (128 k-points, 19 steps) on 16 vCPUs (AMD EPYC).", "r²SCAN+U single point (12 atoms, 300 k-points, spin-polarised): 26 s on 16 vCPUs (AMD EPYC).", "r²SCAN+U single point with band energies, 3 runs (12 atoms, 300 k-points, spin-polarised): from 27 s (bands at 74 k-points) to 38 s (bands at 530 k-points) on 16 vCPUs (AMD EPYC), summing to 92 s.", "Together these used 60 vCPU-minutes."]}}